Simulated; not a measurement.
{"formula": "La3Ag4Zn4", "space_group": "Immm", "property": "electric field gradients and quadrupole couplings", "method": {"name": "r²SCAN", "program": "dft", "known_error": "In our tests on 74 crystals, none a known magnet or with a U, 83 quadrupole couplings lay typically 10% from the measured ones, but small ones can be far off, and in four salts with nearly degenerate d orbitals Fe's Mössbauer splittings were mostly 1.6 to 3 times too large."}, "notes": ["The gradients are for atoms at rest. Vzz is the tensor's principal value of largest size. A coupling is the size of eQVzz/h, for the isotope's tabulated quadrupole moment Q (Stone, IAEA, INDC(NDS)-0833, 2021). A site's number counts its element's sites in the structure's order.", "The gradients are those of the magnetic state, whose order, uneven filling of the orbitals or slight distortion can give a site a gradient or an asymmetry that the structure's symmetry forbids. Where it makes a site's atoms differ, the largest is given. An NQR line leaves out the hyperfine field of that order, which would split it."], "caution": "Some of these results are doubtful; see the notes after them.", "structure": {"cell": {"a": 4.431, "b": 7.544, "c": 14.57}, "sites": [["La", "2a", 0, 0, 0], ["La", "4j", 0.5, 0, 0.3738], ["Ag", "8l", 0, 0.3099, 0.3288], ["Zn", "4h", 0, 0.1772, 0.5], ["Zn", "4i", 0, 0, 0.2205]], "relaxed_in": "r²SCAN", "starting_structure": "a calculated one from the Alexandria database"}, "values": {"sites": {"La1": {"Vzz_1e21_V_per_m2": -4.8, "asymmetry": 0.01, "Vzz_axis": "along b", "isotope": "139La", "quadrupole_coupling_size_MHz": 23.9, "highest_NQR_line_MHz": 5.13}, "La2": {"Vzz_1e21_V_per_m2": -7.67, "asymmetry": 0.4, "Vzz_axis": "along a", "isotope": "139La", "quadrupole_coupling_size_MHz": 38.2, "highest_NQR_line_MHz": 8.05}, "Ag": {"Vzz_1e21_V_per_m2": -5.84, "asymmetry": 0.37}, "Zn1": {"Vzz_1e21_V_per_m2": 1.83, "asymmetry": 0.36, "isotope": "67Zn", "quadrupole_coupling_size_MHz": 5.41, "highest_NQR_line_MHz": 1.58}, "Zn2": {"Vzz_1e21_V_per_m2": 4.04, "asymmetry": 0.05, "isotope": "67Zn", "quadrupole_coupling_size_MHz": 11.9, "highest_NQR_line_MHz": 3.58}}}, "ground_state": {"method": "r²SCAN", "program": "dft", "energy_above_hull_meV_per_atom": 52, "magnetic_order": "ferromagnetic", "kind_of_order_is_decided_in_this_method": false}, "notes_on_the_results": {"notes": ["At Ag, Zn1 and Zn2, a coarser mesh of k-points may change the gradient by up to a quarter, or by 0.04 × 10²¹ V/m² where it is small.", "The remaining notes are on the crystal's structure and ground state.", "The magnetic order is undecided, since the lowest states are too close to rank with confidence. DFT often gives a metal weak moments that the real one lacks, so this one's may not be real."]}, "run_times": {"this_property": ["r²SCAN single point with electric field gradients, 2 runs (11 atoms, spin-polarised): 35 s (432 k-points) and 66 s (960 k-points) on 16 vCPUs (AMD EPYC)."]}}